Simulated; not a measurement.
{"material": "amorphous Si₆₅Ba₃₅ oxynitride with 55% N", "nominal_atomic_percent": {"Ba": 15.26, "N": 31.03, "O": 25.38, "Si": 28.33}, "how_its_cells_were_made": "The learned potential PET-MAD-S 1.6 cooled 6 melts of about 102 atoms (starting temperature 3400 to 4200 K) at 76 to 93 K/ps, with its pressure corrected to DFT's, to 45% of their starting temperature, and then to 300 K in a few ps. VASP, in r²SCAN+rVV10 without spin, then relaxed each glass's atoms and volume at 0 K. Springs kept the hot anions from pairing. So fast a quench leaves more disorder than a real glass has, and the composition may really crystallise or unmix.", "cell": "Number 6 of 6. One cell's values scatter about the glass's.", "atoms_in_the_cell": {"Ba": 16, "N": 32, "O": 26, "Si": 29}, "structure": {"method": "A learned potential's quench, last relaxed in r²SCAN+rVV10 by our DFT code.", "cubic_cell_side_angstrom": 11.578, "positions_angstrom": {"Ba": [[8.67, 1.93, 4.66], [3.94, 5.86, 5.74], [5.45, 11.02, 5.76], [0.5, 5.14, 7.91], [0.77, 5.7, 2.98], [3.54, 0.38, 10.26], [2.26, 8.8, 0.18], [10.76, 0.23, 0.61], [6.38, 7.06, 0.04], [10.8, 7.14, 11.11], [8.44, 8.46, 2.43], [4.78, 2.93, 8.06], [1.34, 1.27, 5.58], [8.15, 3.6, 0.14], [8.03, 7.56, 6.5], [5.64, 1.54, 1.93]], "N": [[1.91, 0.82, 0.92], [5.4, 6.29, 3.21], [0.76, 9.33, 8.31], [3.21, 1.44, 3.34], [4.78, 6.97, 8.88], [9.82, 7.9, 8.67], [11.26, 2.56, 8.24], [11.56, 3.02, 1.18], [7.29, 4.06, 2.91], [10.77, 8.69, 6.1], [7.39, 7.11, 9.23], [10.31, 4.19, 10.31], [1.75, 7.34, 6.7], [1.65, 10.46, 3.01], [8.26, 3.21, 8.46], [5.27, 9.73, 10.1], [8.55, 10.22, 5.86], [2.06, 7.15, 9.5], [0.88, 0.37, 9.66], [3.62, 5.19, 10.83], [6.48, 5.22, 7.28], [8.72, 6.39, 4.12], [10.37, 9.88, 3.47], [6.51, 0.57, 8.89], [9.99, 4.28, 3.42], [1.31, 2.88, 10.61], [1.14, 8.32, 4.24], [3.04, 6.61, 1.62], [0.95, 5.39, 0.22], [3.88, 8.72, 3.61], [2.71, 3.63, 1.51], [11.26, 6.02, 5.46]], "O": [[10.68, 11.44, 5.85], [8.7, 0.94, 7.35], [11.39, 9.78, 10.76], [9.13, 1.54, 9.94], [6.05, 4.81, 9.98], [2.42, 3.98, 4.35], [2.95, 10.47, 5.43], [4.76, 3.57, 3.29], [11.27, 1.93, 3.72], [0.14, 8.4, 1.68], [7.98, 9.87, 9.21], [5.91, 9.44, 7.72], [10.28, 10.54, 8.24], [5.61, 4.56, 0.98], [9.23, 2.03, 2.0], [2.41, 1.95, 8.18], [4.97, 2.59, 10.94], [3.19, 4.96, 8.13], [8.67, 5.92, 1.4], [6.09, 10.57, 3.2], [3.93, 10.9, 1.76], [8.56, 8.41, 11.26], [5.12, 8.54, 1.58], [3.36, 9.17, 8.21], [6.81, 2.77, 6.24], [9.01, 4.46, 6.12]], "Si": [[4.81, 8.71, 8.8], [9.83, 5.33, 4.9], [7.95, 1.48, 8.72], [0.31, 9.28, 3.01], [0.45, 7.55, 5.64], [4.95, 4.19, 11.09], [9.91, 2.96, 9.17], [4.82, 9.79, 2.6], [4.26, 7.3, 2.55], [5.78, 4.74, 2.7], [8.46, 8.33, 9.62], [10.78, 8.91, 7.79], [1.03, 1.95, 9.11], [10.11, 9.98, 5.11], [6.47, 10.45, 9.11], [3.15, 3.15, 3.17], [0.19, 10.52, 9.38], [7.62, 3.97, 6.99], [2.58, 5.25, 0.65], [0.12, 4.0, 11.27], [9.44, 11.19, 6.94], [8.54, 5.2, 2.88], [2.46, 9.48, 4.28], [1.62, 2.46, 0.72], [6.27, 6.02, 8.75], [10.57, 2.82, 2.59], [3.32, 6.06, 9.33], [2.0, 8.2, 8.14], [2.54, 0.22, 2.35]]}}, "density": {"method": "The volume that VASP's r²SCAN+rVV10 gave after the learned potential's quench.", "known_error": "It was 4% from the measured density (root mean square) in 45 oxide glasses and dense films.", "g_per_cm3": 4.15}, "thermal_conductivity": {"method": "Calculated by the harmonic theory of Allen and Feldman, in r²SCAN+rVV10 without spin, by our plane-wave PAW DFT code. That relaxed the cell's atoms again at its volume, to 0.003 eV/Å, and found its force constants by perturbation theory, at 500 eV and Γ. They were interpolated to 4×4×4 wavevectors, with the long-ranged forces of the Born charges. A mode's diffusivity sums its couplings to the others by the heat flux, and we gave that sum's delta function a Gaussian's standard deviation of 1.3 meV, which is four spacings of the lower half of the modes. The modes have Bose–Einstein statistics, and the structure is frozen at every temperature. Anharmonicity, the long free paths of sound waves, any electrons' heat and a film's interfaces are left out.", "known_error": "It usually reads low, and it failed its check on films. For about 55 bulk oxide glasses at room temperature, it gave a median 0.8 of the measured value, and 0.65 to 1.1 for eight in ten. About a quarter of those were measured as diffusivities, which we multiplied by our own heat capacities. For 19 oxide and nitride films the median was 0.8 too, but that range was 0.5 to 1.6, and it predicted the changes between one laboratory's films no better than assuming none. In–Zn and In–Ga–Zn oxides read 0.45 to 0.75, and no oxide of Hf or Zr could be checked. Other temperatures are nearly unchecked, and the cold values can be much lower still, as Si₃N₄'s was at 100 K.", "at_300_k_w_per_m_k": 0.597, "along_x_y_and_z_at_300_k_w_per_m_k": [0.626, 0.658, 0.506], "by_temperature_w_per_m_k": {"100 K": 0.288, "150 K": 0.401, "200 K": 0.486, "250 K": 0.549, "300 K": 0.597, "400 K": 0.662, "500 K": 0.702, "600 K": 0.727}}, "dielectric_response": {"method": "Perturbation theory in r²SCAN+rVV10 by our DFT code, on a shifted 2×2×2 mesh, with the ions' part from the harmonic modes at Γ. One soft mode can dominate that part in a cell.", "known_error": "These weren't themselves checked against measurements. In 356 oxide cells both constants were a median 2% above those of a method in VASP, whose static constant erred by about 25% against measured oxides. That one was 1.6 to 1.8 times too high for five of nine films with much La or Zr, and only 0.4 to 0.6 of the four highest measured constants, those of Nb₂O₅, SrTa₂O₆, LaLuO₃ and a bismuth borate.", "electronic_dielectric_constant": 3.55, "static_dielectric_constant": 12.4, "mean_born_charges_e": {"Ba": 2.7, "N": -2.39, "O": -2.06, "Si": 3.0}}, "run_times": ["r²SCAN+rVV10 relaxation, perturbation theory with a field and Allen–Feldman sums in our DFT code (103 atoms): 566 s on 16 vCPUs (AMD EPYC)."]}